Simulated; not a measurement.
{"subject": "A step of wet etching: the Si–O bond of Si(OH)₃–OCH₃, attacked in water by HF, with 3 further water molecules", "context": "The cluster is a free molecule that stands for one site of deposited SiO₂, with no lattice to hold it. The etchant is met in dilute HF. Clusters and etchants are crossed systematically, so this needn't be a workable etch, and one step's rate isn't a film's etch rate.", "cluster_smiles": "C[O:2][Si:1](O)(O)O", "etchant_smiles": "[FH:3]", "numbered_atoms": "1 is the centre, 2 leaves it, and 3 or an atom like it attacks. Protons on N, O, S and halogens are free to move, so the names are of the starting forms.", "total_charge": 0, "method": {"search": "A learned potential (OrbMol-v2), with a correction for the solvent that we fitted to DFT, searched at random for the complexes, intermediates and saddles, with protons passing directly or by way of the other molecules. It kept only paths on which the named etchant breaks the named bond, though a water may bind the centre too, and which leave the cluster's other bonds whole. So an attack by another of the molecules, on another bond or on a capping group may be faster. Most of that search ran on a quicker network that we taught to copy the potential, which then refined the lowest. All structures are closed shells, so no path by way of radicals, or of the solid's own electrons and holes, was searched.", "structures_and_vibrations": "B3LYP-D4 in PySCF, in a C-PCM continuum of water with SMD's radii (but at least 2 Å for metals), then converged the lowest candidates, followed each saddle downhill to both its ends by relaxations in short steps, and gave the vibrations, by differences of its forces. Its basis is def2-SVP on H to F, and def2-TZVP on heavier atoms without the main groups' f functions, with diffuse functions on N, chalcogens and halogens. Every structure, vibration and energy here is from DFT or beyond. ", "energies": "Final energies are single points by PySCF, in the def2-TZVPD basis with density fitting, in SMD's continuum of water at 25 °C, with SMD18's radii for Br and I and at least 2 Å for each metal. Elements past Kr have def2's scalar-relativistic core potentials, and there is no other relativity, no spin–orbit coupling and no counterpoise correction. The second continuum is C-PCM, with 1.2 times the van der Waals radii (1.32 Å for H, and at least 2.4 Å for metals) and no surface tensions. The values in a vacuum are on the same structures. There most ions with two or more negative charges don't bind their last electrons, which only the basis holds in. CCSD(T) is a composite estimate of its basis limit in a vacuum, with ωB97M-V's solvation energy added: Hartree–Fock in quadruple zeta, MP2's correlation extrapolated from triple and quadruple zeta (both by PySCF), and Psi4's DLPNO-CCSD(T) less its local MP2 in triple zeta, with its normal cut-offs, but for a tight one on pairs and looser ones on triples. The bases are jun-cc-pV(n+d)Z for H, B to F and Al to Cl, cc-pwCVnZ for the d block, and aug-cc-pwCVnZ less its highest diffuse shell for the heavier p block, with core potentials from Cu on. The d block's outer cores and the heavier p block's d shells are correlated, and other cores are frozen. On 14 small reactions of ours, the local approximation was 0.014 eV (0.6% of their mean size) from canonical CCSD(T) on average, and at most 0.04 eV (3%), and bound every complex a little too weakly. ωB97M-V was repeated in def2-QZVPPD, as a check of the basis. Psi4 repeated ωB97M-V as a second code, with PCMSolver's IEF-PCM on the same spheres, in the median of five tilings. It began from PySCF's orbitals in a small basis, and took from PySCF SMD's surface tensions and any core potentials' integrals.", "charges_and_bond_orders": "Charges, Wiberg's bond orders (both in intrinsic atomic orbitals) and frontier levels are ωB97M-V's in SMD. Atoms are numbered by their lines in that point's own structure, and angles are in degrees.", "free_energies": "A free energy adds to each method's energy the zero-point and thermal terms of a rigid rotor and harmonic oscillator, with Grimme's free-rotor entropy for soft modes, at 1 mol/L. Each state is the lowest arrangement that was found for it, with no symmetry number or entropy of conformers, so values are for one bond. Changes of conformer and of hydrogen bonds, the moves of protons away from an intermediate's centre or within the reactants' and products' complexes, and a metal's uptake of water are all taken to be fast.", "barriers_and_rates": "The barrier is the largest rise in free energy along the path, from the separate reactants, their complex, or any intermediate that is reached before that rise's top. B3LYP-D4, with estimated thermal terms, judges which minima off the path are so reached. But where such a minimum seemed deep enough to raise the barrier, and its way in lay within about 30 kJ/mol of that top, ωB97M-V at 25 °C settles it for all methods. Every method's barrier is along the path that is lowest by ωB97M-V, which needn't be its own lowest. Rates are Eyring's, with no tunnelling or recrossing. The continuum is that of pure water at 25 °C at every temperature, which is a rough stand-in for a hot or concentrated bath, and its own entropy is counted in the energy. Bringing molecules together costs a gas's entropy here, so a barrier from the separate reactants probably grows too fast with temperature, by roughly 15 kJ/mol in 100 K, and these rates give no reliable activation energy."}, "known_errors": "These calculations missed their check against measurements, in every method. On 31 measured rates of molecules in water, ωB97M-V's barriers are 13 kJ/mol (17%) off on average, which is over a hundredfold in rate. It orders 49 of 53 clearly different pairs of molecules' rates rightly, but its differences are about as far off as the measured ones are large. Against 19 etch rates of Si, Ge and their compounds, each taken as one site's barrier, it's 27 kJ/mol (30%) off, and orders only 16 of 21 clear pairs rightly, so it doesn't predict selectivities. Its 22 activation energies are 30 kJ/mol (51%) too low on average. No molecule tested an oxidation, fluoride's attack on Si, or any bond of Si or Ge but Si–O, and nothing tested HfO₂, ZrO₂, a low-k film or any III–V compound but AlN. For Si–O bonds, ωB97M-V's barriers are 13 kJ/mol (19%) too high on average for four methylsiloxanes with H₃O⁺ and OH⁻, but 30 (30%) too low against six etch rates of silica. In our own tests, three new searches in place of the one, with an earlier and less thorough way of following them up, moved 102 barriers by 4 kJ/mol (6%) on average, 13 of them by over 10, and by at most 26. Converging and vibrating the structures again in a triple-zeta basis on every atom moved 21 smaller cases' barriers by 1.2 kJ/mol (1.4%) on average, and by at most 4. The forces leave out the grid's response. Adding it, on a finer grid, moved 34 structures' free energies by 0.3 kJ/mol on average (0.4% of a typical barrier), and by at most 3.", "separate_reactants": {"about": "The zero of every level is the cluster alone at 1 mol/L, and the etchant together with its waters at 1 mol/L, each in the continuum.", "cluster": {"centre": "Si3", "centre's_charge": 1.97, "centre's_neighbours": [{"atoms": "Si3–O2", "group": "O(C), which leaves", "length_ang": 1.628, "bond_order": 0.73, "charge": -0.78, "hydrogen_bonds_accepted": 0}, {"atoms": "Si3–O4", "group": "OH", "length_ang": 1.635, "bond_order": 0.75, "charge": -0.92, "hydrogen_bonds_accepted": 0, "angle_from_the_leaving_atom": 114}, {"atoms": "Si3–O5", "group": "OH", "length_ang": 1.634, "bond_order": 0.75, "charge": -0.92, "hydrogen_bonds_accepted": 0, "angle_from_the_leaving_atom": 108}, {"atoms": "Si3–O6", "group": "OH", "length_ang": 1.634, "bond_order": 0.75, "charge": -0.92, "hydrogen_bonds_accepted": 0, "angle_from_the_leaving_atom": 107}], "highest_filled_eV": -10.908, "lowest_empty_eV": 0.678}, "etchant_with_its_waters": {"molecules": "HF + 3 H₂O", "highest_filled_eV": -11.694}}, "mechanism": "associative: the centre takes a new group, and the bond breaks afterwards", "lowest_path_found": [{"point": "the reactants' complex", "molecules": "SiCH₆O₄ + HF + 3 H₂O", "free_energy_at_25_C_kJ_per_mol": {"ωB97M-V": 15.9, "PBE0-D3(BJ)": 10.0, "r²SCAN-D4": 8.1, "LC-ωPBE-D3(BJ)": 15.4, "CCSD(T)": 18.7, "ωB97M-V in C-PCM": 17.4}, "energy_without_thermal_terms_by_ωB97M-V_kJ_per_mol": -39.1, "centre": "Si3", "centre's_charge": 1.94, "centre's_neighbours": [{"atoms": "Si3–O2", "group": "O(C), which leaves", "length_ang": 1.651, "bond_order": 0.68, "charge": -0.75, "hydrogen_bonds_accepted": 1}, {"atoms": "Si3–O4", "group": "OH", "length_ang": 1.626, "bond_order": 0.78, "charge": -0.93, "hydrogen_bonds_accepted": 0, "angle_from_the_leaving_atom": 111}, {"atoms": "Si3–O5", "group": "OH", "length_ang": 1.625, "bond_order": 0.78, "charge": -0.94, "hydrogen_bonds_accepted": 0, "angle_from_the_leaving_atom": 106}, {"atoms": "Si3–O6", "group": "OH", "length_ang": 1.636, "bond_order": 0.75, "charge": -0.92, "hydrogen_bonds_accepted": 0, "angle_from_the_leaving_atom": 111}]}, {"point": "saddle 1", "what": "Between the two ends of its descents, Si3–F7 forms.", "unstable_mode_per_cm": "186i", "that_mode_mostly_changes": ["Si3–F7"], "free_energy_at_25_C_kJ_per_mol": {"ωB97M-V": 63.5, "PBE0-D3(BJ)": 65.4, "r²SCAN-D4": 56.1, "LC-ωPBE-D3(BJ)": 68.1, "CCSD(T)": 72.1, "ωB97M-V in C-PCM": 70.1}, "energy_without_thermal_terms_by_ωB97M-V_kJ_per_mol": -3.8, "centre": "Si3", "centre's_charge": 1.91, "centre's_neighbours": [{"atoms": "Si3–O2", "group": "O(C), which leaves", "length_ang": 1.667, "bond_order": 0.66, "charge": -0.79, "hydrogen_bonds_accepted": 0}, {"atoms": "Si3–O4", "group": "OH", "length_ang": 1.648, "bond_order": 0.74, "charge": -0.92, "hydrogen_bonds_accepted": 0, "angle_from_the_leaving_atom": 101}, {"atoms": "Si3–O5", "group": "OH", "length_ang": 1.662, "bond_order": 0.7, "charge": -0.89, "hydrogen_bonds_accepted": 1, "angle_from_the_leaving_atom": 100}, {"atoms": "Si3–O6", "group": "OH", "length_ang": 1.663, "bond_order": 0.7, "charge": -0.88, "hydrogen_bonds_accepted": 1, "angle_from_the_leaving_atom": 97}, {"atoms": "Si3–F7", "group": "F", "length_ang": 2.211, "bond_order": 0.21, "charge": -0.65, "hydrogen_bonds_accepted": 1, "angle_from_the_leaving_atom": 179}]}, {"point": "intermediate 1", "what": "an adduct", "molecules": "SiCH₆O₄F⁻ + H₃O⁺ + 2 H₂O", "free_energy_at_25_C_kJ_per_mol": {"ωB97M-V": 37.4, "PBE0-D3(BJ)": 36.1, "r²SCAN-D4": 26.3, "LC-ωPBE-D3(BJ)": 39.5, "CCSD(T)": 41.7, "ωB97M-V in C-PCM": 41.5}, "energy_without_thermal_terms_by_ωB97M-V_kJ_per_mol": -32.0, "centre": "Si3", "centre's_charge": 1.91, "centre's_neighbours": [{"atoms": "Si3–O2", "group": "O(C), which leaves", "length_ang": 1.686, "bond_order": 0.65, "charge": -0.74, "hydrogen_bonds_accepted": 1}, {"atoms": "Si3–O4", "group": "OH", "length_ang": 1.678, "bond_order": 0.71, "charge": -0.92, "hydrogen_bonds_accepted": 0, "angle_from_the_leaving_atom": 118}, {"atoms": "Si3–O5", "group": "OH", "length_ang": 1.783, "bond_order": 0.5, "charge": -0.83, "hydrogen_bonds_accepted": 1, "angle_from_the_leaving_atom": 91}, {"atoms": "Si3–O6", "group": "OH", "length_ang": 1.689, "bond_order": 0.67, "charge": -0.88, "hydrogen_bonds_accepted": 1, "angle_from_the_leaving_atom": 118}, {"atoms": "Si3–F7", "group": "F", "length_ang": 1.729, "bond_order": 0.49, "charge": -0.65, "hydrogen_bonds_accepted": 0, "angle_from_the_leaving_atom": 93}]}, {"point": "saddle 2", "what": "Between the two ends of its descents, H20 moves from O9 to O2 and H23 moves from O10 to O9.", "unstable_mode_per_cm": "618i", "that_mode_mostly_changes": ["O10–H23", "O9–H23"], "free_energy_at_25_C_kJ_per_mol": {"ωB97M-V": 44.2, "PBE0-D3(BJ)": 41.6, "r²SCAN-D4": 30.4, "LC-ωPBE-D3(BJ)": 45.2, "CCSD(T)": 51.4, "ωB97M-V in C-PCM": 49.2}, "energy_without_thermal_terms_by_ωB97M-V_kJ_per_mol": -23.9, "centre": "Si3", "centre's_charge": 1.9, "centre's_neighbours": [{"atoms": "Si3–O2", "group": "O(C), which leaves", "length_ang": 1.756, "bond_order": 0.52, "charge": -0.72, "hydrogen_bonds_accepted": 1}, {"atoms": "Si3–O4", "group": "OH", "length_ang": 1.691, "bond_order": 0.66, "charge": -0.89, "hydrogen_bonds_accepted": 1, "angle_from_the_leaving_atom": 91}, {"atoms": "Si3–O5", "group": "OH", "length_ang": 1.693, "bond_order": 0.66, "charge": -0.89, "hydrogen_bonds_accepted": 1, "angle_from_the_leaving_atom": 89}, {"atoms": "Si3–O6", "group": "OH", "length_ang": 1.675, "bond_order": 0.71, "charge": -0.92, "hydrogen_bonds_accepted": 0, "angle_from_the_leaving_atom": 91}, {"atoms": "Si3–F7", "group": "F", "length_ang": 1.754, "bond_order": 0.47, "charge": -0.66, "hydrogen_bonds_accepted": 0, "angle_from_the_leaving_atom": 178}], "other_changing_bonds": [{"atoms": "O2–H20", "length_ang": 1.476, "bond_order": 0.2}, {"atoms": "O9–H20", "length_ang": 1.044, "bond_order": 0.63}, {"atoms": "O9–H23", "length_ang": 1.196, "bond_order": 0.43}, {"atoms": "O10–H23", "length_ang": 1.227, "bond_order": 0.41}]}, {"point": "intermediate 2", "what": "an adduct", "molecules": "SiCH₇O₄F + 3 H₂O", "free_energy_at_25_C_kJ_per_mol": {"ωB97M-V": 16.6, "PBE0-D3(BJ)": 21.3, "r²SCAN-D4": 13.9, "LC-ωPBE-D3(BJ)": 21.7, "CCSD(T)": 17.1, "ωB97M-V in C-PCM": 17.0}, "energy_without_thermal_terms_by_ωB97M-V_kJ_per_mol": -54.3, "centre": "Si3", "centre's_charge": 1.93, "centre's_neighbours": [{"atoms": "Si3–O2", "group": "OH(C), which leaves", "length_ang": 1.879, "bond_order": 0.39, "charge": -0.58, "hydrogen_bonds_accepted": 0}, {"atoms": "Si3–O4", "group": "OH", "length_ang": 1.658, "bond_order": 0.72, "charge": -0.92, "hydrogen_bonds_accepted": 0, "angle_from_the_leaving_atom": 87}, {"atoms": "Si3–O5", "group": "OH", "length_ang": 1.674, "bond_order": 0.69, "charge": -0.88, "hydrogen_bonds_accepted": 1, "angle_from_the_leaving_atom": 88}, {"atoms": "Si3–O6", "group": "OH", "length_ang": 1.67, "bond_order": 0.69, "charge": -0.89, "hydrogen_bonds_accepted": 1, "angle_from_the_leaving_atom": 86}, {"atoms": "Si3–F7", "group": "F", "length_ang": 1.706, "bond_order": 0.52, "charge": -0.64, "hydrogen_bonds_accepted": 0, "angle_from_the_leaving_atom": 179}]}, {"point": "saddle 3", "what": "Between the two ends of its descents, Si3–O2 breaks.", "unstable_mode_per_cm": "120i", "that_mode_mostly_changes": ["O2–Si3"], "free_energy_at_25_C_kJ_per_mol": {"ωB97M-V": 19.3, "PBE0-D3(BJ)": 24.8, "r²SCAN-D4": 19.9, "LC-ωPBE-D3(BJ)": 26.4, "CCSD(T)": 19.6, "ωB97M-V in C-PCM": 18.0}, "energy_without_thermal_terms_by_ωB97M-V_kJ_per_mol": -47.2, "centre": "Si3", "centre's_charge": 1.95, "centre's_neighbours": [{"atoms": "Si3–O2", "group": "OH(C), which leaves", "length_ang": 2.198, "bond_order": 0.24, "charge": -0.59, "hydrogen_bonds_accepted": 0}, {"atoms": "Si3–O4", "group": "OH", "length_ang": 1.647, "bond_order": 0.74, "charge": -0.91, "hydrogen_bonds_accepted": 0, "angle_from_the_leaving_atom": 83}, {"atoms": "Si3–O5", "group": "OH", "length_ang": 1.634, "bond_order": 0.77, "charge": -0.93, "hydrogen_bonds_accepted": 0, "angle_from_the_leaving_atom": 85}, {"atoms": "Si3–O6", "group": "OH", "length_ang": 1.66, "bond_order": 0.69, "charge": -0.89, "hydrogen_bonds_accepted": 1, "angle_from_the_leaving_atom": 82}, {"atoms": "Si3–F7", "group": "F", "length_ang": 1.653, "bond_order": 0.55, "charge": -0.63, "hydrogen_bonds_accepted": 0, "angle_from_the_leaving_atom": 178}]}, {"point": "the products' complex", "molecules": "SiH₃O₃F + CH₄O + 3 H₂O", "free_energy_at_25_C_kJ_per_mol": {"ωB97M-V": -3.7, "PBE0-D3(BJ)": -8.5, "r²SCAN-D4": -9.7, "LC-ωPBE-D3(BJ)": -0.2, "CCSD(T)": -5.6, "ωB97M-V in C-PCM": -6.0}, "energy_without_thermal_terms_by_ωB97M-V_kJ_per_mol": -65.8, "centre": "Si3", "centre's_charge": 2.0, "centre's_neighbours": [{"atoms": "Si3–O2", "group": "OH(C), which leaves", "length_ang": 3.636, "bond_order": 0, "charge": -0.61, "hydrogen_bonds_accepted": 1}, {"atoms": "Si3–O4", "group": "OH", "length_ang": 1.611, "bond_order": 0.8, "charge": -0.95, "hydrogen_bonds_accepted": 0}, {"atoms": "Si3–O5", "group": "OH", "length_ang": 1.643, "bond_order": 0.72, "charge": -0.89, "hydrogen_bonds_accepted": 1}, {"atoms": "Si3–O6", "group": "OH", "length_ang": 1.613, "bond_order": 0.81, "charge": -0.95, "hydrogen_bonds_accepted": 0}, {"atoms": "Si3–F7", "group": "F", "length_ang": 1.611, "bond_order": 0.62, "charge": -0.59, "hydrogen_bonds_accepted": 0}]}], "barrier": {"at_25_C_kJ_per_mol": {"ωB97M-V": 63.5, "PBE0-D3(BJ)": 65.4, "r²SCAN-D4": 56.1, "LC-ωPBE-D3(BJ)": 68.1, "CCSD(T)": 72.1, "ωB97M-V in C-PCM": 70.1}, "range_over_the_methods_kJ_per_mol": 16.0, "that_range_as_percent_of_ωB97M-V's_barrier": 25, "by_ωB97M-V_it_runs": "from the separate reactants to saddle 1", "its_parts_by_ωB97M-V_kJ_per_mol": {"energy_in_a_vacuum": -15.5, "the_continuum": 11.7, "zero_point_energy": 13.3, "thermal_enthalpy": -3.5, "minus_T_times_entropy": 57.5}, "the_same_rise_by_the_structures'_B3LYP-D4_kJ_per_mol": 67.4, "the_same_rise_in_repeats_kJ_per_mol": {"ωB97M-V/def2-QZVPPD": 66.2, "ωB97M-V by Psi4": 63.4}}, "rates": [{"celsius": 25, "barrier_by_ωB97M-V_kJ_per_mol": 63.5, "log10_of_the_rate_per_second_with_1_mol_per_L_of_etchant": {"ωB97M-V": 1.7, "PBE0-D3(BJ)": 1.3, "r²SCAN-D4": 3.0, "LC-ωPBE-D3(BJ)": 0.9, "CCSD(T)": 0.2, "ωB97M-V in C-PCM": 0.5}, "log10_of_the_dilute_rate_constant_from_the_separate_reactants_by_ωB97M-V_L_per_mol_s": 1.7}, {"celsius": 80, "barrier_by_ωB97M-V_kJ_per_mol": 74.4, "log10_of_the_rate_per_second_with_1_mol_per_L_of_etchant": {"ωB97M-V": 1.9, "PBE0-D3(BJ)": 1.6, "r²SCAN-D4": 3.0, "LC-ωPBE-D3(BJ)": 1.2, "CCSD(T)": 0.6, "ωB97M-V in C-PCM": 0.9}}], "another_path": {"mechanism": "associative: the centre takes a new group, and the bond breaks afterwards", "points": ["the reactants' complex", {"point": "saddle 4", "what": "Between the two ends of its descents, Si3–F7 forms and H17 moves from O9 to O2.", "unstable_mode_per_cm": "180i", "that_mode_mostly_changes": ["Si3–F7"], "free_energy_at_25_C_kJ_per_mol": {"ωB97M-V": 79.0, "PBE0-D3(BJ)": 79.1, "r²SCAN-D4": 69.6, "LC-ωPBE-D3(BJ)": 81.1, "CCSD(T)": 89.1, "ωB97M-V in C-PCM": 89.2}, "energy_without_thermal_terms_by_ωB97M-V_kJ_per_mol": 14.6, "centre": "Si3", "centre's_charge": 1.92, "centre's_neighbours": [{"atoms": "Si3–O2", "group": "O(C), which leaves", "length_ang": 1.689, "bond_order": 0.6, "charge": -0.71, "hydrogen_bonds_accepted": 1}, {"atoms": "Si3–O4", "group": "OH", "length_ang": 1.634, "bond_order": 0.77, "charge": -0.93, "hydrogen_bonds_accepted": 0, "angle_from_the_leaving_atom": 101}, {"atoms": "Si3–O5", "group": "OH", "length_ang": 1.647, "bond_order": 0.74, "charge": -0.92, "hydrogen_bonds_accepted": 0, "angle_from_the_leaving_atom": 100}, {"atoms": "Si3–O6", "group": "OH", "length_ang": 1.655, "bond_order": 0.71, "charge": -0.88, "hydrogen_bonds_accepted": 1, "angle_from_the_leaving_atom": 98}, {"atoms": "Si3–F7", "group": "F", "length_ang": 2.32, "bond_order": 0.18, "charge": -0.72, "hydrogen_bonds_accepted": 1, "angle_from_the_leaving_atom": 173}], "other_changing_bonds": [{"atoms": "O2–H17", "length_ang": 1.448, "bond_order": 0.21}, {"atoms": "O9–H17", "length_ang": 1.052, "bond_order": 0.61}]}, "intermediate 2", "saddle 3", "the products' complex"], "barrier_at_25_C_kJ_per_mol": {"ωB97M-V": 79.0, "PBE0-D3(BJ)": 79.1, "r²SCAN-D4": 69.6, "LC-ωPBE-D3(BJ)": 81.1, "CCSD(T)": 89.1, "ωB97M-V in C-PCM": 89.2}}, "net_reaction": {"about": "That bond's reaction with the neutral reagent, between separate molecules in the continuum with no explicit water, each at 1 mol/L but for water, which is pure. Against eight measured equilibria, ωB97M-V's net reactions are 28 kJ/mol (109%) too favourable for the four in which HF replaces a borate's OH, and 6 (47%) off on average for the rest. Against the NBS tables (Wagman et al., J. Phys. Chem. Ref. Data 11, Suppl. 2, 1982), ωB97M-V in SMD hydrates a lone HF 14 kJ/mol (43%) too weakly, and a water 4 kJ/mol (16%) too strongly, which by itself makes the side with HF too high.", "smiles": "CO[Si](O)(O)O + F >> CO + O[Si](O)(O)F", "free_energy_at_25_C_kJ_per_mol": {"ωB97M-V": -43.4, "PBE0-D3(BJ)": -43.2, "r²SCAN-D4": -46.6, "LC-ωPBE-D3(BJ)": -42.4, "CCSD(T)": -43.6, "ωB97M-V in C-PCM": -41.1}, "energy_without_thermal_terms_by_ωB97M-V_kJ_per_mol": -38.7}, "other_saddles_or_held_points": {"about": "These are the structures' own B3LYP-D4 energies, with no thermal terms, above the reactants' complex. None is on the paths above.", "list": [{"between": ["intermediate 1", "an adduct"], "is_a_saddle": true, "energy_kJ_per_mol": 39.9, "changing_bonds_ang": ["O–H 1.14", "O–H 1.28"]}, {"between": ["the reactants' complex", "an adduct"], "is_a_saddle": true, "energy_kJ_per_mol": 69.9, "changing_bonds_ang": ["Si–F 2.41"]}]}, "starts_in_the_search": 8888, "series": ["Si(OH)₃ bound to a precursor's leftover group, in which what changes is the group that leaves", "Si(OH)₃–OCH₃ with each etchant"], "structures_ang": {"the separate cluster": ["C 0.261 1.029 1.605", "O 0.494 -0.170 0.859", "Si -0.060 -0.488 -0.638", "O -1.689 -0.574 -0.744", "O 0.528 -1.945 -1.089", "O 0.415 0.753 -1.590", "H 0.673 1.904 1.078", "H -0.818 1.183 1.771", "H 0.762 0.927 2.577", "H -2.152 -1.304 -0.304", "H 1.480 -2.113 -1.018", "H 0.107 0.798 -2.508"], "the reactants' complex": ["C 1.646 1.757 -0.106", "O 0.291 1.362 -0.360", "Si -0.192 0.483 -1.671", "O 0.633 -0.915 -1.763", "O -1.803 0.318 -1.548", "O 0.169 1.254 -3.068", "F -2.737 -1.675 -0.064", "O -1.214 -1.514 1.736", "O 1.208 -2.130 0.610", "O -1.099 1.137 1.992", "H 2.285 0.874 0.053", "H 1.654 2.375 0.801", "H 2.043 2.346 -0.948", "H 0.861 -1.388 -0.925", "H -2.186 -0.416 -1.008", "H -0.290 2.080 -3.281", "H -2.045 -1.627 0.770", "H -0.321 -1.768 1.390", "H -1.155 -0.533 1.927", "H 1.414 -3.078 0.565", "H 1.973 -1.723 1.050", "H -0.525 1.477 2.695", "H -0.610 1.305 1.152"], "saddle 1": ["C -3.115 0.430 1.669", "O -2.047 -0.389 1.213", "Si -0.485 0.150 0.992", "O -0.121 0.670 2.514", "O -0.742 1.321 -0.158", "O 0.163 -1.292 0.475", "F 1.600 0.814 0.676", "O 2.255 -2.225 -1.038", "O 2.378 0.312 -1.542", "O 0.121 0.725 -2.793", "H -3.276 1.291 0.998", "H -4.034 -0.173 1.691", "H -2.922 0.812 2.687", "H 0.772 1.038 2.592", "H -0.017 1.961 -0.225", "H -0.494 -2.007 0.479", "H 2.066 0.581 -0.549", "H 1.534 -1.993 -0.403", "H 2.981 -2.569 -0.495", "H 2.471 -0.697 -1.472", "H 1.558 0.466 -2.120", "H -0.411 0.849 -1.978", "H -0.232 -0.076 -3.212"], "intermediate 1": ["C -0.250 -1.902 1.913", "O -0.413 -1.076 0.760", "Si 0.544 -1.111 -0.628", "O 0.265 -2.337 -1.739", "O -0.633 -0.095 -1.502", "O 1.664 0.132 -0.858", "F 1.771 -2.057 0.139", "O -1.149 2.175 -0.758", "O 1.367 2.836 -0.844", "O -1.495 1.255 1.645", "H -0.224 -2.968 1.640", "H 0.673 -1.653 2.459", "H -1.113 -1.729 2.573", "H 0.779 -3.138 -1.562", "H -1.454 -0.561 -1.715", "H 2.530 -0.078 -0.480", "H -1.146 0.374 1.345", "H -0.944 1.153 -1.135", "H -0.233 2.606 -0.784", "H 1.663 3.222 -1.683", "H 1.567 1.867 -0.910", "H -1.354 1.991 0.216", "H -2.414 1.095 1.908"], "saddle 2": ["C -0.187 -1.106 2.082", "O 0.105 -0.919 0.704", "Si 1.456 0.061 0.159", "O 0.747 1.455 0.803", "O 1.070 -0.351 -1.436", "O 2.530 -0.848 1.068", "F 2.791 1.033 -0.435", "O -1.681 2.134 -0.311", "O -1.893 -1.578 -0.673", "O -1.451 0.255 -2.169", "H 0.564 -1.754 2.564", "H -1.173 -1.588 2.170", "H -0.220 -0.145 2.622", "H 1.306 2.240 0.711", "H 1.715 0.001 -2.068", "H 3.443 -0.533 1.008", "H -0.466 0.125 -2.092", "H -1.620 3.061 -0.586", "H -0.822 1.938 0.141", "H -1.041 -1.384 -0.103", "H -1.764 -2.438 -1.107", "H -1.624 1.044 -1.569", "H -1.786 -0.705 -1.482"], "intermediate 2": ["C 1.428 -1.845 -0.346", "O 0.881 -0.668 0.284", "Si -0.750 -0.680 1.215", "O -0.151 -1.977 2.057", "O -1.514 -0.923 -0.254", "O -0.363 0.879 1.671", "F -2.223 -0.661 2.076", "O 1.319 1.222 -1.352", "O -1.070 0.602 -2.519", "O 0.893 3.101 0.582", "H 1.740 -2.548 0.434", "H 0.677 -2.311 -1.000", "H 2.297 -1.533 -0.938", "H -0.770 -2.349 2.702", "H -2.474 -1.033 -0.181", "H -1.037 1.283 2.238", "H 1.050 0.141 -0.343", "H 0.501 1.129 -1.900", "H 1.191 2.039 -0.811", "H -1.001 0.018 -3.290", "H -1.258 0.004 -1.758", "H 0.432 2.349 1.021", "H 0.201 3.758 0.415"], "saddle 3": ["C -1.571 1.044 -1.126", "O -0.657 1.228 -0.040", "Si 1.526 1.373 -0.256", "O 1.186 2.951 -0.585", "O 1.581 0.849 1.290", "O 1.262 0.248 -1.448", "F 3.158 1.536 -0.462", "O 0.049 -2.237 -1.158", "O -0.846 -2.780 1.356", "O -0.788 -0.230 2.168", "H -1.563 0.002 -1.477", "H -2.587 1.321 -0.805", "H -1.260 1.705 -1.945", "H 0.261 3.210 -0.467", "H 0.785 0.478 1.729", "H 2.045 0.047 -1.985", "H -0.921 0.678 0.742", "H 0.463 -1.346 -1.234", "H -0.482 -2.630 0.446", "H -0.852 -1.205 1.969", "H -0.189 -3.334 1.805", "H -1.326 -0.056 2.955", "H 0.726 -2.855 -1.471"], "the products' complex": ["C 2.261 0.302 -1.469", "O 0.895 0.112 -1.843", "Si -1.057 1.952 0.611", "O -2.330 1.028 0.959", "O 0.181 1.494 1.590", "O -0.630 2.029 -0.943", "F -1.479 3.451 1.023", "O -2.694 -1.197 -0.412", "O -0.088 -1.985 -0.430", "O 0.605 -1.231 2.068", "H 2.628 1.206 -1.975", "H 2.877 -0.557 -1.781", "H 2.359 0.439 -0.378", "H -2.494 0.178 0.450", "H 1.044 1.925 1.488", "H -0.050 1.296 -1.324", "H 0.553 -0.699 -1.391", "H -1.788 -1.595 -0.441", "H -3.240 -1.839 0.068", "H 0.190 -2.891 -0.634", "H 0.219 -1.800 0.499", "H 1.539 -1.361 2.290", "H 0.498 -0.258 1.975"], "saddle 4": ["C 2.238 -0.580 -1.076", "O 1.066 0.150 -0.683", "Si 0.070 -0.340 0.589", "O -0.317 -1.851 0.102", "O 1.122 -0.207 1.849", "O -1.086 0.834 0.430", "F -1.332 -0.747 2.393", "O -1.548 2.757 -1.403", "O 0.795 2.214 -2.066", "O -1.918 -3.170 1.936", "H 2.947 -0.654 -0.238", "H 1.964 -1.591 -1.416", "H 2.712 -0.036 -1.904", "H -0.853 -2.425 0.697", "H 0.675 -0.421 2.685", "H -1.734 0.731 1.150", "H 0.925 1.363 -1.461", "H -2.205 2.485 -2.063", "H -1.544 2.045 -0.712", "H 1.409 2.904 -1.756", "H -0.191 2.535 -1.872", "H -1.428 -3.754 2.534", "H -1.768 -2.241 2.285"]}, "run_times": ["search by a learned potential (OrbMol-v2) plus a model of solvation, 3 runs (11 to 23 atoms): 44 to 1,137 s each on 16 vCPUs (AMD EPYC).", "convergence of saddles, with the descents to their ends, by B3LYP-D4 in C-PCM water, in PySCF, 6 runs (23 atoms): 320 to 773 s each on 8 vCPUs (AMD EPYC, Intel Xeon).", "relaxation of the lowest candidates by B3LYP-D4 in C-PCM water, in PySCF, 4 runs (23 atoms): 215 to 295 s each on 8 vCPUs (AMD EPYC, Intel Xeon).", "vibrations by B3LYP-D4 in C-PCM water, in PySCF, 8 runs (23 atoms): 411 to 660 s each on 16 vCPUs (AMD EPYC, Intel Xeon).", "def2-TZVPD single points in PySCF, in four functionals in SMD water, and in ωB97M-V also in C-PCM and a vacuum, 16 runs (2 to 23 atoms): 11 to 663 s each on 4 vCPUs (AMD EPYC, Intel Xeon).", "relaxation of the lowest candidates by B3LYP-D4 in C-PCM water, in PySCF, 5 runs (2 to 12 atoms): 12 to 117 s each on 4 vCPUs (AMD EPYC, Intel Xeon).", "vibrations by B3LYP-D4 in C-PCM water, in PySCF, 5 runs (2 to 12 atoms): 7 to 253 s each on 4 vCPUs (AMD EPYC, Intel Xeon).", "search by a learned potential (OrbMol-v2) plus a model of solvation, 3 runs (2 to 8 atoms): 11 to 142 s each on 4 vCPUs (AMD EPYC).", "ωB97M-V/def2-QZVPPD single point in SMD water, in PySCF, 8 runs (23 atoms): 241 to 455 s each on 8 vCPUs (AMD EPYC).", "ωB97M-V/def2-QZVPPD single point in SMD water, in PySCF, 2 runs (11 to 12 atoms): 45 to 64 s each on 4 vCPUs (AMD EPYC, Intel Xeon)."]}